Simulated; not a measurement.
{"material": "amorphous Ge₉Se₈₀S₁₁", "family": "selector and phase-change alloys", "design": {"base": "Se", "second": "S", "second_percent": 11, "third": "Ge", "third_percent": 9, "fourth": null, "fourth_percent": 0}, "nominal_atomic_percent": {"Ge": 9.0, "S": 11.0, "Se": 80.0}, "method": "One cell of this glass, which learned potentials quenched from the melt and DFT then relaxed. One cell's values scatter about the glass's. The melts were cooled under a load, which was chosen to bring six trial glasses near their measured densities. So fast a quench leaves more disorder than a real glass has, and the composition may really crystallise or unmix. VASP then calculated the cells in r²SCAN+rVV10 at one k-point, without spin. A cell counts as relaxed if no force is over 0.15 eV/Å. A learned potential proposes how the ions follow a strain or a field, and directions in which it slides are pinned. That can leave one cell's modulus a fifth too high. The moduli are Voigt's averages, an upper bound. Neighbours are counted within 0.4 Å of the sum of their covalent radii but not across four-membered rings, and their means are over the atoms. The mean bond length averages each kind of bond's median. The formation energy is from the elements' crystals and molecules, whose runs had their own cutoff and k-meshes, with no correction. The electrons' responses are plain r²SCAN's. The spectrum is of independent electrons on a finer mesh, with the empty bands raised by HSE06's shift. Tauc's line is fitted where α is 100,000 to 400,000 per cm. The index is at 1550 nm, from that spectrum alone. The index leaves out the defects' absorption, below the Tauc gap or under 0.25 eV in r²SCAN. A nearly gapless cell's index can be a fifth from the others'.", "check_against_measurements": {"summary": "Against measurements on chalcogenide films and glasses, this method's mean error, and its root-mean-square error in a change, were: density 3% low and 4% (32 cases, and 1 with no value); Young's modulus 14% low and 20% (32 cases); index 7% high and 11% (18 cases); dielectric constant κ 4% high and 24% (8 cases, and 2 with no value); Tauc gap 22% low and 29% (27 cases). Over amorphous materials of all sorts, they were 1% high and 2% for 50 bond lengths, and 1% high and 13% for 53 coordination numbers. Between like materials the Tauc gap did no better than predicting no change. There were too few cases to judge dielectric constant κ. No formation energy or thermal conductivity was compared.", "properties": {"density": {"bar": "met", "least_change_taken_as_resolved": "10%"}, "Young's modulus": {"bar": "missed, with an error in a change of 20%, against a bar of 13% and 44% for predicting no change", "least_change_taken_as_resolved": "22%"}, "refractive index": {"bar": "missed, with an error in a change of 11%, against a bar of 3.5% and 22% for predicting no change", "least_change_taken_as_resolved": "13%"}, "mean bond length": {"bar": "missed, with an error in a change of 2.7% among films, against a bar of 2% and 22% for predicting no change", "least_change_taken_as_resolved": "4%"}, "mean coordination number": {"bar": "missed, with an error in a change of 13% (15% among films), against a bar of 10% and 69% for predicting no change", "least_change_taken_as_resolved": "17%"}}, "failed": {"Tauc gap, between like materials": "an error in a change of 29%, against a bar of 9% and 24% for predicting no change"}}, "atoms_in_the_cell": {"Ge": 9, "S": 11, "Se": 80}, "density_g_per_cm3": 3.992, "youngs_modulus_gpa": 11.173, "mean_coordination": 2.18, "mean_bond_length_angstrom": 2.337, "formation_energy_ev_per_atom": 0.004, "bulk_modulus_gpa": 10.735, "shear_modulus_gpa": 4.211, "failures": [], "structure_from_the_learned_potential": {"cubic_cell_side_angstrom": 14.479, "positions_angstrom": {"Ge": [[5.849, 4.109, 8.335], [1.221, 5.246, 5.064], [12.952, 10.822, 12.749], [12.688, 5.266, 6.649], [3.315, 7.575, 3.437], [4.118, 9.723, 9.433], [5.63, 10.98, 7.19], [10.597, 12.858, 11.183], [3.588, 7.534, 11.454]], "S": [[12.134, 12.933, 12.814], [13.483, 9.175, 1.133], [12.938, 2.403, 0.84], [9.238, 0.327, 6.262], [14.303, 10.302, 4.167], [5.387, 7.887, 4.31], [8.151, 3.325, 2.64], [4.619, 3.504, 13.51], [2.788, 2.328, 10.852], [5.388, 11.572, 5.061], [2.28, 13.886, 12.419]], "Se": [[1.807, 11.896, 11.65], [14.368, 10.522, 7.684], [0.982, 13.196, 1.548], [11.065, 4.224, 8.044], [9.623, 11.913, 1.741], [8.879, 10.837, 14.283], [2.867, 7.286, 13.698], [5.633, 11.427, 1.483], [4.444, 0.337, 3.816], [9.703, 6.695, 11.119], [5.905, 13.751, 5.233], [8.853, 10.512, 3.44], [7.837, 11.269, 8.034], [12.007, 4.709, 4.426], [13.194, 12.745, 1.691], [0.326, 2.343, 14.151], [7.133, 2.786, 4.528], [8.097, 4.376, 13.783], [0.765, 10.737, 13.419], [4.376, 12.03, 8.96], [3.839, 5.415, 8.456], [7.208, 5.366, 6.851], [13.567, 13.973, 9.489], [7.687, 7.534, 1.701], [8.993, 9.83, 6.577], [6.635, 6.323, 3.448], [14.124, 4.402, 3.437], [2.038, 8.871, 10.201], [12.027, 6.31, 10.934], [8.43, 13.66, 11.811], [12.326, 1.08, 4.638], [3.212, 4.176, 4.306], [0.522, 7.093, 13.095], [11.19, 14.267, 9.373], [1.187, 10.993, 5.76], [3.13, 5.45, 2.325], [1.258, 0.775, 2.668], [13.793, 14.243, 5.921], [3.693, 2.271, 0.625], [12.103, 4.11, 10.143], [4.585, 0.035, 0.578], [9.053, 6.484, 13.361], [9.539, 7.916, 7.882], [0.403, 4.505, 7.167], [1.751, 7.547, 5.218], [6.76, 11.891, 14.002], [12.79, 11.851, 3.869], [13.499, 7.236, 2.027], [7.84, 0.293, 9.802], [10.469, 8.886, 3.799], [4.487, 14.001, 12.793], [5.504, 8.896, 11.197], [14.075, 1.398, 12.073], [0.658, 2.926, 10.673], [12.578, 10.045, 10.521], [10.363, 14.331, 4.42], [3.348, 1.483, 7.507], [9.682, 0.637, 0.708], [8.827, 2.483, 6.144], [14.119, 1.073, 7.892], [7.489, 7.084, 8.486], [4.277, 9.631, 0.567], [11.47, 3.554, 14.175], [3.55, 5.272, 10.777], [6.651, 3.831, 10.57], [8.515, 2.533, 9.992], [2.612, 9.48, 2.184], [10.297, 10.552, 10.645], [2.166, 0.24, 4.735], [5.647, 1.945, 7.315], [9.927, 7.211, 2.131], [14.219, 5.687, 0.184], [12.633, 7.632, 6.47], [11.744, 9.304, 14.161], [3.063, 0.522, 9.632], [4.653, 8.838, 7.311], [14.39, 8.213, 7.998], [7.641, 1.589, 1.329], [5.869, 5.103, 14.316], [10.28, 1.742, 13.219]]}}, "structure_relaxed_by_dft": {"cubic_cell_side_angstrom": 14.497, "positions_angstrom": {"Ge": [[5.956, 4.176, 8.378], [1.286, 5.18, 5.002], [12.96, 10.807, 12.747], [12.835, 5.157, 6.687], [3.259, 7.645, 3.365], [4.137, 9.661, 9.469], [5.529, 11.034, 7.202], [10.591, 12.857, 11.2], [3.657, 7.475, 11.568]], "S": [[12.146, 12.927, 12.836], [13.464, 9.148, 1.134], [12.884, 2.346, 0.874], [9.136, 0.387, 6.329], [14.251, 10.216, 4.203], [5.319, 8.182, 4.154], [8.169, 3.43, 2.6], [4.626, 3.502, 13.457], [2.818, 2.257, 10.917], [5.293, 11.65, 5.082], [2.245, 13.861, 12.286]], "Se": [[1.747, 11.829, 11.608], [14.439, 10.436, 7.722], [1.124, 13.295, 1.455], [11.208, 4.135, 8.109], [9.734, 11.868, 1.662], [8.831, 10.8, 14.28], [2.872, 7.27, 13.802], [5.549, 11.446, 1.511], [4.48, 0.401, 3.777], [9.683, 6.693, 11.081], [5.902, 13.822, 5.229], [8.933, 10.528, 3.401], [7.727, 11.36, 8.066], [12.064, 4.637, 4.475], [13.368, 12.692, 1.61], [0.27, 2.334, 14.225], [7.164, 2.961, 4.507], [8.148, 4.44, 13.829], [0.76, 10.68, 13.416], [4.302, 12.0, 9.05], [3.955, 5.48, 8.541], [7.268, 5.484, 6.879], [13.546, 13.948, 9.524], [7.704, 7.509, 1.748], [8.928, 9.971, 6.589], [6.593, 6.501, 3.605], [14.17, 4.319, 3.431], [2.096, 8.772, 10.293], [12.003, 6.36, 10.965], [8.422, 13.683, 11.831], [12.277, 0.979, 4.67], [3.316, 4.202, 4.208], [0.525, 7.059, 13.149], [11.168, 14.205, 9.327], [1.196, 10.865, 5.75], [3.176, 5.519, 2.247], [1.251, 0.846, 2.624], [13.869, 14.315, 5.949], [3.628, 2.288, 0.487], [12.152, 4.12, 10.262], [4.467, 0.007, 0.508], [9.028, 6.576, 13.333], [9.524, 8.106, 7.925], [0.539, 4.388, 7.129], [1.72, 7.501, 5.168], [6.734, 11.912, 14.076], [12.966, 11.971, 3.812], [13.48, 7.209, 2.032], [7.861, 0.271, 9.808], [10.513, 8.896, 3.828], [4.421, 13.935, 12.74], [5.564, 8.84, 11.22], [14.086, 1.379, 12.116], [0.695, 2.929, 10.774], [12.58, 10.044, 10.513], [10.337, 14.191, 4.603], [3.372, 1.675, 7.474], [9.496, 0.632, 0.695], [8.86, 2.551, 6.107], [14.095, 1.082, 7.96], [7.511, 7.181, 8.546], [4.178, 9.702, 0.507], [11.43, 3.543, 14.251], [3.602, 5.22, 10.854], [6.801, 3.84, 10.597], [8.619, 2.494, 9.965], [2.49, 9.535, 2.112], [10.287, 10.552, 10.676], [2.211, 0.366, 4.689], [5.684, 2.057, 7.278], [9.918, 7.159, 2.217], [14.247, 5.656, 0.231], [12.773, 7.518, 6.488], [11.744, 9.296, 14.155], [3.082, 0.579, 9.526], [4.614, 8.854, 7.296], [14.487, 8.13, 8.078], [7.523, 1.746, 1.294], [5.922, 4.998, 14.454], [10.241, 1.732, 13.271]]}}, "run_times": ["melt and quench on a learned NEP in LAMMPS, and an anneal on PET-MAD-S 1.6, 6 runs (100 atoms): 1,075 to 1,105 s each on 4 vCPUs (AMD EPYC).", "r²SCAN+rVV10 relaxation in VASP, 6 runs (100 atoms): 767 to 5,186 s each on 16 vCPUs (AMD EPYC).", "r²SCAN response to a field in VASP, 4 runs (100 atoms): 1,126 to 3,431 s each on 16 vCPUs (AMD EPYC, Intel Xeon).", "r²SCAN+rVV10 force constants in VASP, 4 runs (100 atoms): 604 to 859 s each on 16 vCPUs (AMD EPYC, Intel Xeon).", "r²SCAN+rVV10 elastic constants in VASP, 6 runs (100 atoms): 1,054 to 2,179 s each on 16 vCPUs (AMD EPYC).", "HSE06 levels in VASP, 4 runs (100 atoms): 196 to 338 s each on 16 vCPUs (AMD EPYC, Intel Xeon).", "r²SCAN optical spectrum in VASP, 4 runs (100 atoms): 579 to 848 s each on 16 vCPUs (AMD EPYC)."]}